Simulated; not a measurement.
{"formula": "ThSiO4", "space_group": "P2_1/c", "property": "Seebeck coefficient against doping and temperature", "of": {"carriers": "holes"}, "method": {"name": "Boltzmann equation at a constant relaxation time, on r²SCAN's bands with spin–orbit coupling", "program": "The DFT code and BoltzTraP2 26.3.1", "known_error": "In our only tests with gaps over 1 eV in r²SCAN, on three oxides and TiCoSb, whose gaps reach 2.2 eV, it fell short of all 14 measured coefficients, typically by a third."}, "notes": ["BoltzTraP2 interpolated the bands from 104 k-points that symmetry leaves distinct, and misses further points near the edges by about 2 meV.", "Each mass is that of one parabolic band with as many holes and the same conductivity or Seebeck coefficient.", "The values without an axis are for grains of all orientations side by side. In so low a symmetry the axes are the conductivity's principal ones, which are found anew at each doping and temperature.", "While one sign of carrier conducts, the coefficient depends on how the relaxation time changes with energy, and not on its length. The second set of values has scattering in proportion to the density of states, which in doped crystals missed measurements by more, nearly always falling short, and sometimes had the wrong sign.", "Doping only moves the Fermi level in the static crystal's bands, which is crude at 10²¹ per cm³. Phonon drag and polarons are left out, and whether the crystal can be so doped or so heated isn't calculated.", "The remaining notes are on the crystal's structure and ground state.", "A real form can lie above another if it is made at high pressure or temperature. DFT can also misrank two forms, as r²SCAN puts rutile above anatase, and hcp Co above bcc.", "The gap in r²SCAN is typically 20 to 30% too narrow, by our tests."], "caution": "Some of these results are doubtful; see the notes after them.", "values": {"net_doping_per_cm3": [1e+18, 1e+19, 1e+20, 1e+21], "seebeck_coefficient_microvolt_per_K": {"300 K": [632, 434, 241, 77], "600 K": [727, 529, 332, 149], "900 K": [789, 591, 393, 203]}, "seebeck_coefficient_with_scattering_by_density_of_states_microvolt_per_K": {"300 K": [574, 376, 186, 17], "600 K": [665, 467, 270, 80], "900 K": [724, 526, 328, 134]}, "seebeck_coefficient_by_axis_microvolt_per_K": {"best conducting": {"300 K": [625, 427, 233, 63], "600 K": [708, 510, 313, 124], "900 K": [762, 563, 366, 172]}, "second": {"300 K": [646, 448, 259, 114], "600 K": [778, 580, 384, 203], "900 K": [843, 645, 447, 256]}, "third": {"300 K": [659, 461, 266, 91], "600 K": [745, 547, 350, 168], "900 K": [806, 608, 411, 220]}}, "conductivity_over_relaxation_time_1e18_per_ohm_m_s": {"300 K": [0.011, 0.11, 1.1, 8.0], "600 K": [0.0067, 0.067, 0.65, 5.1], "900 K": [0.0042, 0.041, 0.41, 3.5]}, "conductivity_over_relaxation_time_by_axis_1e18_per_ohm_m_s": {"best conducting": {"300 K": [0.025, 0.25, 2.4, 16], "600 K": [0.013, 0.13, 1.3, 9.3], "900 K": [0.0073, 0.073, 0.72, 5.8]}, "second": {"300 K": [0.0049, 0.049, 0.48, 4.5], "600 K": [0.0038, 0.038, 0.37, 3.4], "900 K": [0.003, 0.03, 0.3, 2.8]}, "third": {"300 K": [0.0045, 0.045, 0.45, 3.8], "600 K": [0.0031, 0.031, 0.31, 2.5], "900 K": [0.0021, 0.021, 0.21, 1.9]}}, "fermi_level_below_the_valence_band_top_eV": {"300 K": [-0.13, -0.07, 0.0, 0.09], "600 K": [-0.33, -0.21, -0.09, 0.05], "900 K": [-0.56, -0.38, -0.2, -0.01]}, "conductivity_mass_in_electron_masses": {"300 K": [2.5, 2.5, 2.5, 3.5], "600 K": [4.2, 4.2, 4.3, 5.5], "900 K": [6.8, 6.8, 6.9, 8.0]}, "seebeck_mass_in_electron_masses": {"300 K": [2.9, 2.9, 2.9, 2.7], "600 K": [3.1, 3.1, 3.1, 3.0], "900 K": [3.3, 3.3, 3.3, 3.3]}, "highest_power_factor_over_relaxation_time_1e10_W_per_m_K2_s": {"300 K": 7.5, "600 K": 12, "900 K": 14}, "doping_at_that_power_factor_per_cm3": {"300 K": 3e+20, "600 K": 6e+20, "900 K": 1e+21}, "seebeck_coefficient_at_that_power_factor_microvolt_per_K": {"300 K": 163, "600 K": 183, "900 K": 203}, "gap_of_these_bands_eV": 5.35}, "structure": {"cell": {"a": 6.511, "b": 6.983, "c": 8.101, "beta": 125.88}, "sites": [["Th", "4e", 0.1853, 0.1541, 0.2834], ["Si", "4e", 0.3097, 0.6622, 0.1978], ["O", "4e", 0.1076, 0.6611, 0.6118], ["O", "4e", 0.1767, 0.002, 0.7485], ["O", "4e", 0.3455, 0.6052, 0.0212], ["O", "4e", 0.3991, 0.2138, 0.12]], "relaxed_in": "r²SCAN", "starting_structure": "a measured one from the Crystallography Open Database"}, "ground_state": {"method": "r²SCAN", "program": "dft", "energy_above_hull_meV_per_atom": 13, "magnetic_order": "none"}, "notes_on_the_results": {"notes": ["The bands have a gap of 5.35 eV, against a gap of 5.36 eV without spin–orbit coupling. r²SCAN puts empty f bands too low and filled ones too high, so these results would be unreliable if the narrow f bands of Th lay near a band edge, which this calculation doesn't tell.", "Within 0.3 eV of their top, the valence bands have maxima at the zone-boundary point k = (0.5, 0, 0) (one valley), at the zone-boundary point k = (0, 0.5, 0) (one valley, 0.19 eV lower) and at the zone-boundary point k = (0.5, 0, −0.5) (one valley, 0.23 eV lower). Here k is in the reciprocal axes of the conventional cell. Valleys with a barrier of under 15 meV between them count as one.", "The highest power factor is sought among the dopings of 10¹⁷ to 10²¹ per cm³ that give the coefficient the carriers' own sign, and leave the Fermi level within 0.5 eV of the gap. At 900 K it is still rising at one of those limits.", "The remaining notes are on the crystal's structure and ground state.", "The crystal lies 13 meV per atom above another structure of this formula, a measured one (COD 9007624) in space group I4_1/amd."]}, "run_times": {"this_property": ["r²SCAN+SOC single point with band energies, 2 runs (24 atoms, 36 k-points): 49 s (bands at 48 k-points) and 56 s (bands at 92 k-points) on 16 vCPUs (Intel Xeon).", "BoltzTraP2, band interpolation and Boltzmann transport (24 atoms, 38 bands, 104 irreducible k-points): 8 s on 4 vCPUs (AMD EPYC).", "BoltzTraP2, band interpolation and search for valleys (24 atoms, 38 bands, 104 irreducible k-points): 2 s on 4 vCPUs (AMD EPYC).", "Together these used 29 vCPU-minutes."]}}